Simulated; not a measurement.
{"material": "amorphous Ti₀.₉Zn₀.₁O₁.₉ on GaN", "family": "amorphous insulators on GaN and silicon carbide", "design": {"channel": "GaN", "host": "Ti", "guest": "Zn", "share": 0.1, "nitrogen": 0}, "what": "one periodic stack of amorphous Ti₀.₉Zn₀.₁O₁.₉ and GaN(0001), with two interfaces", "formula": "Ga120Ti35Zn4H18N120O83", "method": "Quenched from the melt with the learned potential PET-MAD, and partly relaxed in r²SCAN with the channel's inner planes held. The barriers use this stack's line-up, HSE06 edges for the channel, and dielectric-dependent PBE0 edges for the vibrating glass. The channel is two mirrored halves, whose backs are capped with hydrogen and face each other across a gap.", "check_against_measurements": {"summary": "Barriers for holes were compared with 18 photoemission values from three groups, mostly of simple oxides on GaN. A change of insulator within one group's values was 0.63 eV off, against 1.03 eV for predicting no change, but among the metal oxides alone it was hardly better than predicting no change. Barriers for electrons failed the same check (1.6 eV off, no better than no change), and oxynitrides, the interface's own dipole and the other properties are unchecked.", "properties": {"barrier for holes": {"bar": "missed, with an error in a change of 0.63 eV, where 0.5 was allowed and predicting no change gives 1.03", "least_change_taken_as_resolved": "0.65 eV"}}, "failed": {"barrier for electrons": "an error in a change of 1.63 eV, against a bar of 0.50 and 1.60 for predicting no change"}}, "known_limit": "Against 12 measured cases on GaN and SiC, ten of this method's conduction edges were within about 0.8 eV, as often high as low. MgO's was about 3 eV too low, and that of an oxide of Al and Ti 1.5 eV too high. So a change in the barrier for electrons between insulators was no better than predicting none.", "caveats": ["By our own rule, a cell is partly crystallised if its cations' strongest Bragg peak is over half a perfect crystal's. Glassy ones have 0.15 to 0.4 of it, and some lie between.", "The hybrid's gaps of these glasses can miss those of real films by about 2 eV either way. Silica's is 9.9 eV against a measured 8.9 (Afanas'ev and Stesmans, 2000), and MgO's barriers on GaN are 2.3 eV for holes and 0.1 for electrons, against a measured 1.2 and 2.8 (Supardan and colleagues, 2019)."], "against_photoemission": "This very pair wasn't compared. In the check's TiO₂ on GaN, the insulator's conduction edge over the channel's valence edge is 0.53 eV above one group's measured value, and the barrier for holes is 0.34 eV above one group's measured value. This design may miss by another amount.", "quench_ps": 14.4, "partly_crystallised": false, "strongest_bragg_peak_of_the_cations": 0.226, "barriers_ev": {"electrons": 0.53, "holes": 0.93}, "r2scan_gap_at_one_k_point_ev": 2.319, "largest_force_left_ev_angstrom": 0.145, "structure_from_learned_potential": {"lattice_angstrom": [[9.567, 5.524, 0.0], [-9.567, 5.524, 0.0], [0.0, 0.0, 45.779]], "sites_fractional": [["Ga", 0.9991, 0.5005, 0.6108], ["Ga", 0.164, 0.8329, 0.6101], ["Ga", 0.0004, 0.0021, 0.6121], ["Ga", 0.1695, 0.3371, 0.6139], ["Ga", 0.3297, 0.6658, 0.6093], ["Ga", 0.333, 0.1648, 0.6123], ["Ga", 0.4992, 0.5037, 0.6139], ["Ga", 0.6679, 0.8351, 0.6111], ["Ga", 0.499, 0.9967, 0.614], ["Ga", 0.6662, 0.3339, 0.6147], ["Ga", 0.8303, 0.6653, 0.6145], ["Ga", 0.8375, 0.1714, 0.6132], ["N", 0.1629, 0.6658, 0.5962], ["N", 0.3346, 0.9988, 0.5984], ["N", 0.1693, 0.1701, 0.599], ["N", 0.3347, 0.4998, 0.5981], ["N", 0.5, 0.8331, 0.5984], ["N", 0.5011, 0.3366, 0.6002], ["N", 0.6668, 0.666, 0.5987], ["N", 0.8343, 0.0039, 0.5987], ["N", 0.6661, 0.1673, 0.6004], ["N", 0.8298, 0.4994, 0.5994], ["N", 0.9938, 0.8311, 0.5989], ["N", 0.0039, 0.3365, 0.5981], ["Ga", 0.1658, 0.6662, 0.5548], ["Ga", 0.3341, 1.0, 0.556], ["Ga", 0.1674, 0.1677, 0.5564], ["Ga", 0.3335, 0.499, 0.556], ["Ga", 0.5003, 0.8339, 0.5558], ["Ga", 0.5007, 0.3344, 0.5569], ["Ga", 0.6667, 0.6659, 0.5563], ["Ga", 0.8338, 0.001, 0.5561], ["Ga", 0.6667, 0.167, 0.5571], ["Ga", 0.8324, 0.5, 0.5565], ["Ga", 0.9982, 0.8324, 0.5562], ["Ga", 0.0011, 0.3337, 0.556], ["N", 0.0, 0.5, 0.5422], ["N", 0.1667, 0.8333, 0.5422], ["N", 0.0, 0.0, 0.5422], ["N", 0.1667, 0.3333, 0.5422], ["N", 0.3333, 0.6667, 0.5422], ["N", 0.3333, 0.1667, 0.5422], ["N", 0.5, 0.5, 0.5422], ["N", 0.6667, 0.8333, 0.5422], ["N", 0.5, 0.0, 0.5422], ["N", 0.6667, 0.3333, 0.5422], ["N", 0.8333, 0.6667, 0.5422], ["N", 0.8333, 0.1667, 0.5422], ["Ga", 0.0, 0.5, 0.4994], ["Ga", 0.1667, 0.8333, 0.4994], ["Ga", 0.0, 0.0, 0.4994], ["Ga", 0.1667, 0.3333, 0.4994], ["Ga", 0.3333, 0.6667, 0.4994], ["Ga", 0.3333, 0.1667, 0.4994], ["Ga", 0.5, 0.5, 0.4994], ["Ga", 0.6667, 0.8333, 0.4994], ["Ga", 0.5, 0.0, 0.4994], ["Ga", 0.6667, 0.3333, 0.4994], ["Ga", 0.8333, 0.6667, 0.4994], ["Ga", 0.8333, 0.1667, 0.4994], ["N", 0.1667, 0.6667, 0.4854], ["N", 0.3333, 1.0, 0.4854], ["N", 0.1667, 0.1667, 0.4854], ["N", 0.3333, 0.5, 0.4854], ["N", 0.5, 0.8333, 0.4854], ["N", 0.5, 0.3333, 0.4854], ["N", 0.6667, 0.6667, 0.4854], ["N", 0.8333, 1.0, 0.4854], ["N", 0.6667, 0.1667, 0.4854], ["N", 0.8333, 0.5, 0.4854], ["N", 0.0, 0.8333, 0.4854], ["N", 1.0, 0.3333, 0.4854], ["Ga", 0.1667, 0.6667, 0.4427], ["Ga", 0.3333, 1.0, 0.4427], ["Ga", 0.1667, 0.1667, 0.4427], ["Ga", 0.3333, 0.5, 0.4427], ["Ga", 0.5, 0.8333, 0.4427], ["Ga", 0.5, 0.3333, 0.4427], ["Ga", 0.6667, 0.6667, 0.4427], ["Ga", 0.8333, 1.0, 0.4427], ["Ga", 0.6667, 0.1667, 0.4427], ["Ga", 0.8333, 0.5, 0.4427], ["Ga", 0.0, 0.8333, 0.4427], ["Ga", 1.0, 0.3333, 0.4427], ["N", 0.0, 0.5, 0.4287], ["N", 0.1667, 0.8333, 0.4287], ["N", 0.0, 0.0, 0.4287], ["N", 0.1667, 0.3333, 0.4287], ["N", 0.3333, 0.6667, 0.4287], ["N", 0.3333, 0.1667, 0.4287], ["N", 0.5, 0.5, 0.4287], ["N", 0.6667, 0.8333, 0.4287], ["N", 0.5, 0.0, 0.4287], ["N", 0.6667, 0.3333, 0.4287], ["N", 0.8333, 0.6667, 0.4287], ["N", 0.8333, 0.1667, 0.4287], ["Ga", 0.0, 0.5, 0.386], ["Ga", 0.1667, 0.8333, 0.386], ["Ga", 0.0, 0.0, 0.386], ["Ga", 0.1667, 0.3333, 0.386], ["Ga", 0.3333, 0.6667, 0.386], ["Ga", 0.3333, 0.1667, 0.386], ["Ga", 0.5, 0.5, 0.386], ["Ga", 0.6667, 0.8333, 0.386], ["Ga", 0.5, 0.0, 0.386], ["Ga", 0.6667, 0.3333, 0.386], ["Ga", 0.8333, 0.6667, 0.386], ["Ga", 0.8333, 0.1667, 0.386], ["N", 0.1667, 0.6667, 0.372], ["N", 0.3333, 1.0, 0.372], ["N", 0.1667, 0.1667, 0.372], ["N", 0.3333, 0.5, 0.372], ["N", 0.5, 0.8333, 0.372], ["N", 0.5, 0.3333, 0.372], ["N", 0.6667, 0.6667, 0.372], ["N", 0.8333, 1.0, 0.372], ["N", 0.6667, 0.1667, 0.372], ["N", 0.8333, 0.5, 0.372], ["N", 0.0, 0.8333, 0.372], ["N", 1.0, 0.3333, 0.372], ["H", 0.3333, 1.0, 0.3497], ["H", 0.1667, 0.1667, 0.3497], ["H", 0.3333, 0.5, 0.3497], ["H", 0.5, 0.8333, 0.3497], ["H", 0.6667, 0.6667, 0.3497], ["H", 0.6667, 0.1667, 0.3497], ["H", 0.8333, 0.5, 0.3497], ["H", 0.0, 0.8333, 0.3497], ["H", 1.0, 0.3333, 0.3497], ["Ga", 0.9998, 0.5048, 0.0013], ["Ga", 0.1666, 0.8384, 0.999], ["Ga", 0.9977, 0.0046, 0.9966], ["Ga", 0.1648, 0.3321, 0.0005], ["Ga", 0.3318, 0.6704, 0.998], ["Ga", 0.3326, 0.1677, 0.0039], ["Ga", 0.492, 0.4958, 0.9985], ["Ga", 0.6648, 0.8366, 0.0011], ["Ga", 0.4967, 0.0013, 0.0022], ["Ga", 0.6655, 0.3367, 0.0006], ["Ga", 0.827, 0.6662, 0.9991], ["Ga", 0.8329, 0.1684, 0.002], ["N", 0.1683, 0.6731, 0.0135], ["N", 0.3314, 0.0004, 0.0156], ["N", 0.1622, 0.1642, 0.0146], ["N", 0.3294, 0.5026, 0.013], ["N", 0.4967, 0.8338, 0.0143], ["N", 0.4996, 0.3364, 0.0151], ["N", 0.6587, 0.6647, 0.0131], ["N", 0.834, 0.0015, 0.0148], ["N", 0.6654, 0.17, 0.0144], ["N", 0.8321, 0.5037, 0.0144], ["N", 0.9962, 0.8353, 0.0116], ["N", 0.0003, 0.3366, 0.014], ["Ga", 0.1679, 0.6683, 0.0562], ["Ga", 0.3328, 0.9993, 0.0576], ["Ga", 0.1648, 0.1655, 0.0569], ["Ga", 0.3333, 0.5008, 0.056], ["Ga", 0.4993, 0.8327, 0.0568], ["Ga", 0.5006, 0.3346, 0.0572], ["Ga", 0.6654, 0.6659, 0.0561], ["Ga", 0.8343, 0.9999, 0.0568], ["Ga", 0.6666, 0.1674, 0.057], ["Ga", 0.8333, 0.5009, 0.0568], ["Ga", 0.9996, 0.8341, 0.0554], ["Ga", 0.0005, 0.334, 0.0568], ["N", 0.0, 0.5, 0.0707], ["N", 0.1667, 0.8333, 0.0707], ["N", 0.0, 0.0, 0.0707], ["N", 0.1667, 0.3333, 0.0707], ["N", 0.3333, 0.6667, 0.0707], ["N", 0.3333, 0.1667, 0.0707], ["N", 0.5, 0.5, 0.0707], ["N", 0.6667, 0.8333, 0.0707], ["N", 0.5, 0.0, 0.0707], ["N", 0.6667, 0.3333, 0.0707], ["N", 0.8333, 0.6667, 0.0707], ["N", 0.8333, 0.1667, 0.0707], ["Ga", 0.0, 0.5, 0.1135], ["Ga", 0.1667, 0.8333, 0.1135], ["Ga", 0.0, 0.0, 0.1135], ["Ga", 0.1667, 0.3333, 0.1135], ["Ga", 0.3333, 0.6667, 0.1135], ["Ga", 0.3333, 0.1667, 0.1135], ["Ga", 0.5, 0.5, 0.1135], ["Ga", 0.6667, 0.8333, 0.1135], ["Ga", 0.5, 0.0, 0.1135], ["Ga", 0.6667, 0.3333, 0.1135], ["Ga", 0.8333, 0.6667, 0.1135], ["Ga", 0.8333, 0.1667, 0.1135], ["N", 0.1667, 0.6667, 0.1274], ["N", 0.3333, 1.0, 0.1274], ["N", 0.1667, 0.1667, 0.1274], ["N", 0.3333, 0.5, 0.1274], ["N", 0.5, 0.8333, 0.1274], ["N", 0.5, 0.3333, 0.1274], ["N", 0.6667, 0.6667, 0.1274], ["N", 0.8333, 1.0, 0.1274], ["N", 0.6667, 0.1667, 0.1274], ["N", 0.8333, 0.5, 0.1274], ["N", 0.0, 0.8333, 0.1274], ["N", 1.0, 0.3333, 0.1274], ["Ga", 0.1667, 0.6667, 0.1702], ["Ga", 0.3333, 1.0, 0.1702], ["Ga", 0.1667, 0.1667, 0.1702], ["Ga", 0.3333, 0.5, 0.1702], ["Ga", 0.5, 0.8333, 0.1702], ["Ga", 0.5, 0.3333, 0.1702], ["Ga", 0.6667, 0.6667, 0.1702], ["Ga", 0.8333, 1.0, 0.1702], ["Ga", 0.6667, 0.1667, 0.1702], ["Ga", 0.8333, 0.5, 0.1702], ["Ga", 0.0, 0.8333, 0.1702], ["Ga", 1.0, 0.3333, 0.1702], ["N", 0.0, 0.5, 0.1842], ["N", 0.1667, 0.8333, 0.1842], ["N", 0.0, 0.0, 0.1842], ["N", 0.1667, 0.3333, 0.1842], ["N", 0.3333, 0.6667, 0.1842], ["N", 0.3333, 0.1667, 0.1842], ["N", 0.5, 0.5, 0.1842], ["N", 0.6667, 0.8333, 0.1842], ["N", 0.5, 0.0, 0.1842], ["N", 0.6667, 0.3333, 0.1842], ["N", 0.8333, 0.6667, 0.1842], ["N", 0.8333, 0.1667, 0.1842], ["Ga", 0.0, 0.5, 0.2269], ["Ga", 0.1667, 0.8333, 0.2269], ["Ga", 0.0, 0.0, 0.2269], ["Ga", 0.1667, 0.3333, 0.2269], ["Ga", 0.3333, 0.6667, 0.2269], ["Ga", 0.3333, 0.1667, 0.2269], ["Ga", 0.5, 0.5, 0.2269], ["Ga", 0.6667, 0.8333, 0.2269], ["Ga", 0.5, 0.0, 0.2269], ["Ga", 0.6667, 0.3333, 0.2269], ["Ga", 0.8333, 0.6667, 0.2269], ["Ga", 0.8333, 0.1667, 0.2269], ["N", 0.1667, 0.6667, 0.2409], ["N", 0.3333, 1.0, 0.2409], ["N", 0.1667, 0.1667, 0.2409], ["N", 0.3333, 0.5, 0.2409], ["N", 0.5, 0.8333, 0.2409], ["N", 0.5, 0.3333, 0.2409], ["N", 0.6667, 0.6667, 0.2409], ["N", 0.8333, 1.0, 0.2409], ["N", 0.6667, 0.1667, 0.2409], ["N", 0.8333, 0.5, 0.2409], ["N", 0.0, 0.8333, 0.2409], ["N", 1.0, 0.3333, 0.2409], ["H", 0.3333, 1.0, 0.2632], ["H", 0.1667, 0.1667, 0.2632], ["H", 0.3333, 0.5, 0.2632], ["H", 0.5, 0.8333, 0.2632], ["H", 0.6667, 0.6667, 0.2632], ["H", 0.6667, 0.1667, 0.2632], ["H", 0.8333, 0.5, 0.2632], ["H", 0.0, 0.8333, 0.2632], ["H", 1.0, 0.3333, 0.2632], ["O", 0.5369, 0.2633, 0.8591], ["O", 0.9765, 0.0145, 0.9559], ["O", 0.4631, 0.7179, 0.6864], ["O", 0.1637, 0.5106, 0.6938], ["Zn", 0.8123, 0.7023, 0.8636], ["O", 0.0598, 0.0759, 0.8614], ["Ti", 0.0439, 0.7114, 0.7807], ["Ti", 0.7448, 0.8809, 0.7284], ["O", 0.3113, 0.1305, 0.9111], ["O", 0.0091, 0.6626, 0.6978], ["O", 0.1618, 0.2392, 0.9093], ["O", 0.9834, 0.5057, 0.6518], ["O", 0.9879, 0.334, 0.9197], ["O", 0.5264, 0.0158, 0.8586], ["Ti", 0.5648, 0.9169, 0.8265], ["O", 0.6239, 0.1217, 0.9143], ["Ti", 0.0118, 0.3166, 0.6779], ["Ti", 0.8307, 0.3979, 0.7363], ["O", 0.6484, 0.9545, 0.7124], ["O", 0.9289, 0.5274, 0.7621], ["O", 0.1203, 0.3253, 0.7999], ["O", 0.4929, 0.0764, 0.7051], ["O", 0.6779, 0.2425, 0.7555], ["Ti", 0.0386, 0.1765, 0.7735], ["Zn", 0.8179, 0.8435, 0.9404], ["O", 0.8907, 0.3683, 0.7007], ["O", 0.7164, 0.0377, 0.8037], ["Ti", 0.0794, 0.4518, 0.8138], ["Ti", 0.8457, 0.861, 0.7856], ["Zn", 0.142, 0.7878, 0.8894], ["O", 0.6134, 0.2181, 0.8127], ["O", 0.499, 0.5364, 0.6546], ["O", 0.8868, 0.001, 0.7536], ["Ti", 0.4905, 0.897, 0.6887], ["O", 0.186, 0.365, 0.6542], ["O", 0.7894, 0.6634, 0.959], ["Ti", 0.6578, 0.687, 0.6729], ["O", 0.8194, 0.055, 0.9117], ["O", 0.4607, 0.9338, 0.7583], ["Ti", 0.351, 0.7682, 0.781], ["Zn", 0.2684, 0.4684, 0.8714], ["O", 0.4982, 0.0101, 0.9611], ["O", 0.7408, 0.5039, 0.8533], ["O", 0.5767, 0.6093, 0.8594], ["O", 0.3384, 0.6852, 0.9574], ["O", 0.7451, 0.4719, 0.7131], ["O", 0.6698, 0.3673, 0.9609], ["Ti", 0.3241, 0.5269, 0.6798], ["O", 0.3219, 0.8894, 0.9091], ["O", 0.0083, 0.5307, 0.9621], ["O", 0.6707, 0.8687, 0.9615], ["O", 0.4445, 0.2889, 0.7038], ["Ti", 0.3438, 0.0139, 0.9389], ["O", 0.1832, 0.8049, 0.7545], ["Ti", 0.2285, 0.1623, 0.8772], ["O", 0.9093, 0.2503, 0.7651], ["Ti", 0.5428, 0.4324, 0.8697], ["Ti", 0.1451, 0.8216, 0.7158], ["O", 0.3434, 0.346, 0.8636], ["O", 0.0207, 0.0336, 0.7991], ["O", 0.5161, 0.9829, 0.654], ["Ti", 0.3523, 0.7326, 0.9204], ["O", 0.8414, 0.5156, 0.9131], ["O", 0.7896, 0.6291, 0.6564], ["O", 0.3924, 0.619, 0.8959], ["Ti", 0.4962, 0.0976, 0.7452], ["O", 0.1658, 0.6311, 0.7956], ["O", 0.3746, 0.6594, 0.7557], ["O", 0.0329, 0.0148, 0.651], ["O", 0.7871, 0.2461, 0.8673], ["O", 0.5497, 0.8605, 0.9127], ["O", 0.6703, 0.3399, 0.657], ["O", 0.2009, 0.8881, 0.9596], ["O", 0.1626, 0.2915, 0.9608], ["O", 0.1788, 0.2287, 0.7487], ["O", 0.3661, 0.153, 0.6512], ["O", 0.3832, 0.1597, 0.7561], ["Ti", 0.7671, 0.2115, 0.7896], ["O", 0.6591, 0.8949, 0.8595], ["Ti", 0.4415, 0.0877, 0.8355], ["O", 0.4102, 0.9439, 0.8112], ["O", 0.6373, 0.6807, 0.7142], ["Ti", 0.3142, 0.2909, 0.9407], ["Ti", 0.6919, 0.0759, 0.8845], ["O", 0.4491, 0.4486, 0.9589], ["Ti", 0.4973, 0.2092, 0.6775], ["O", 0.2854, 0.6426, 0.648], ["Ti", 0.0455, 0.9326, 0.8354], ["Ti", 0.1538, 0.6641, 0.6689], ["Ti", 0.7266, 0.3368, 0.8439], ["Ti", 0.9916, 0.4971, 0.9247], ["O", 0.8851, 0.2087, 0.6516], ["O", 0.095, 0.8241, 0.8118], ["O", 0.6907, 0.8285, 0.6506], ["Ti", 0.8333, 0.4989, 0.6788], ["O", 0.9132, 0.7636, 0.7686], ["O", 0.8777, 0.367, 0.8153], ["O", 0.0235, 0.1862, 0.6989], ["O", 0.5483, 0.432, 0.9085], ["O", 0.0161, 0.8124, 0.8685], ["O", 0.3724, 0.4712, 0.7152], ["O", 0.8525, 0.8764, 0.6974], ["Ti", 0.5935, 0.7465, 0.8861], ["Ti", 0.9938, 0.1813, 0.9318], ["O", 0.2873, 0.8124, 0.6974], ["O", 0.1429, 0.9779, 0.7077], ["Ti", 0.0221, 0.024, 0.6887], ["O", 0.1482, 0.7979, 0.6488], ["O", 0.4782, 0.4505, 0.7625], ["Ti", 0.7001, 0.4998, 0.936], ["O", 0.667, 0.7722, 0.7645], ["O", 0.7429, 0.7496, 0.9031], ["O", 0.8256, 0.16, 0.9617], ["O", 0.4642, 0.751, 0.8094], ["O", 0.1521, 0.6324, 0.9065], ["Ti", 0.6663, 0.0207, 0.9432], ["O", 0.3403, 0.1685, 0.9634], ["Ti", 0.3627, 0.3036, 0.7387], ["O", 0.8495, 0.8175, 0.8258], ["O", 0.137, 0.4813, 0.8495], ["O", 0.2679, 0.0556, 0.8474], ["Ti", 0.4984, 0.6034, 0.7443]]}, "structure_after_r2scan": {"lattice_angstrom": [[9.567, 5.524, 0.0], [-9.567, 5.524, 0.0], [0.0, 0.0, 45.779]], "sites_fractional": [["Ga", 0.0012, 0.4999, 0.6118], ["Ga", 0.1661, 0.8311, 0.611], ["Ga", 0.0042, 0.0011, 0.613], ["Ga", 0.1706, 0.3352, 0.6136], ["Ga", 0.3302, 0.6635, 0.6102], ["Ga", 0.3353, 0.163, 0.6127], ["Ga", 0.4993, 0.5005, 0.6125], ["Ga", 0.6706, 0.8343, 0.6111], ["Ga", 0.4999, 0.9949, 0.6149], ["Ga", 0.6677, 0.3315, 0.6147], ["Ga", 0.8315, 0.6623, 0.6139], ["Ga", 0.8398, 0.17, 0.6138], ["N", 0.1643, 0.6643, 0.5967], ["N", 0.3358, 0.9968, 0.5987], ["N", 0.1717, 0.1689, 0.5992], ["N", 0.3348, 0.4986, 0.5979], ["N", 0.5011, 0.8317, 0.5991], ["N", 0.5031, 0.3341, 0.5999], ["N", 0.6684, 0.6647, 0.5985], ["N", 0.8382, 0.0032, 0.5991], ["N", 0.6676, 0.1647, 0.6007], ["N", 0.8316, 0.497, 0.5994], ["N", 0.9963, 0.8297, 0.5993], ["N", 0.0049, 0.3358, 0.5985], ["Ga", 0.1659, 0.6661, 0.5552], ["Ga", 0.3342, 0.9996, 0.5562], ["Ga", 0.1677, 0.1676, 0.5565], ["Ga", 0.3332, 0.4992, 0.5558], ["Ga", 0.5001, 0.8338, 0.5562], ["Ga", 0.5008, 0.3337, 0.5568], ["Ga", 0.6671, 0.666, 0.5561], ["Ga", 0.8347, 0.0012, 0.5564], ["Ga", 0.6668, 0.1664, 0.5572], ["Ga", 0.8328, 0.4997, 0.5565], ["Ga", 0.9988, 0.8325, 0.5565], ["Ga", 0.0011, 0.3339, 0.5563], ["N", 0.0, 0.5, 0.5422], ["N", 0.1667, 0.8333, 0.5422], ["N", 0.0, 0.0, 0.5422], ["N", 0.1667, 0.3333, 0.5422], ["N", 0.3333, 0.6667, 0.5422], ["N", 0.3333, 0.1667, 0.5422], ["N", 0.5, 0.5, 0.5422], ["N", 0.6667, 0.8333, 0.5422], ["N", 0.5, 0.0, 0.5422], ["N", 0.6667, 0.3333, 0.5422], ["N", 0.8333, 0.6667, 0.5422], ["N", 0.8333, 0.1667, 0.5422], ["Ga", 0.0, 0.5, 0.4994], ["Ga", 0.1667, 0.8333, 0.4994], ["Ga", 0.0, 0.0, 0.4994], ["Ga", 0.1667, 0.3333, 0.4994], ["Ga", 0.3333, 0.6667, 0.4994], ["Ga", 0.3333, 0.1667, 0.4994], ["Ga", 0.5, 0.5, 0.4994], ["Ga", 0.6667, 0.8333, 0.4994], ["Ga", 0.5, 0.0, 0.4994], ["Ga", 0.6667, 0.3333, 0.4994], ["Ga", 0.8333, 0.6667, 0.4994], ["Ga", 0.8333, 0.1667, 0.4994], ["N", 0.1667, 0.6667, 0.4854], ["N", 0.3333, 1.0, 0.4854], ["N", 0.1667, 0.1667, 0.4854], ["N", 0.3333, 0.5, 0.4854], ["N", 0.5, 0.8333, 0.4854], ["N", 0.5, 0.3333, 0.4854], ["N", 0.6667, 0.6667, 0.4854], ["N", 0.8333, 1.0, 0.4854], ["N", 0.6667, 0.1667, 0.4854], ["N", 0.8333, 0.5, 0.4854], ["N", 0.0, 0.8333, 0.4854], ["N", 1.0, 0.3333, 0.4854], ["Ga", 0.1667, 0.6667, 0.4427], ["Ga", 0.3333, 1.0, 0.4427], ["Ga", 0.1667, 0.1667, 0.4427], ["Ga", 0.3333, 0.5, 0.4427], ["Ga", 0.5, 0.8333, 0.4427], ["Ga", 0.5, 0.3333, 0.4427], ["Ga", 0.6667, 0.6667, 0.4427], ["Ga", 0.8333, 1.0, 0.4427], ["Ga", 0.6667, 0.1667, 0.4427], ["Ga", 0.8333, 0.5, 0.4427], ["Ga", 0.0, 0.8333, 0.4427], ["Ga", 1.0, 0.3333, 0.4427], ["N", 0.0, 0.5, 0.4287], ["N", 0.1667, 0.8333, 0.4287], ["N", 0.0, 0.0, 0.4287], ["N", 0.1667, 0.3333, 0.4287], ["N", 0.3333, 0.6667, 0.4287], ["N", 0.3333, 0.1667, 0.4287], ["N", 0.5, 0.5, 0.4287], ["N", 0.6667, 0.8333, 0.4287], ["N", 0.5, 0.0, 0.4287], ["N", 0.6667, 0.3333, 0.4287], ["N", 0.8333, 0.6667, 0.4287], ["N", 0.8333, 0.1667, 0.4287], ["Ga", 0.0, 0.5, 0.386], ["Ga", 0.1667, 0.8333, 0.386], ["Ga", 0.0, 0.0, 0.386], ["Ga", 0.1667, 0.3333, 0.386], ["Ga", 0.3333, 0.6667, 0.386], ["Ga", 0.3333, 0.1667, 0.386], ["Ga", 0.5, 0.5, 0.386], ["Ga", 0.6667, 0.8333, 0.386], ["Ga", 0.5, 0.0, 0.386], ["Ga", 0.6667, 0.3333, 0.386], ["Ga", 0.8333, 0.6667, 0.386], ["Ga", 0.8333, 0.1667, 0.386], ["N", 0.1667, 0.6667, 0.372], ["N", 0.3333, 1.0, 0.372], ["N", 0.1667, 0.1667, 0.372], ["N", 0.3333, 0.5, 0.372], ["N", 0.5, 0.8333, 0.372], ["N", 0.5, 0.3333, 0.372], ["N", 0.6667, 0.6667, 0.372], ["N", 0.8333, 1.0, 0.372], ["N", 0.6667, 0.1667, 0.372], ["N", 0.8333, 0.5, 0.372], ["N", 0.0, 0.8333, 0.372], ["N", 1.0, 0.3333, 0.372], ["H", 0.3333, 1.0, 0.3497], ["H", 0.1667, 0.1667, 0.3497], ["H", 0.3333, 0.5, 0.3497], ["H", 0.5, 0.8333, 0.3497], ["H", 0.6667, 0.6667, 0.3497], ["H", 0.6667, 0.1667, 0.3497], ["H", 0.8333, 0.5, 0.3497], ["H", 0.0, 0.8333, 0.3497], ["H", 1.0, 0.3333, 0.3497], ["Ga", 0.9999, 0.5019, 0.0009], ["Ga", 0.1659, 0.8368, 0.9997], ["Ga", 0.9987, 0.0034, 0.9976], ["Ga", 0.167, 0.3314, 0.999], ["Ga", 0.3324, 0.6688, 0.9984], ["Ga", 0.3347, 0.1679, 0.0012], ["Ga", 0.4957, 0.4983, 0.9999], ["Ga", 0.6657, 0.8355, 0.0018], ["Ga", 0.4974, 0.001, 0.0016], ["Ga", 0.6665, 0.3377, 0.0004], ["Ga", 0.8306, 0.6654, 0.0001], ["Ga", 0.8319, 0.1665, 0.0015], ["N", 0.1676, 0.6708, 0.0134], ["N", 0.3325, 0.0015, 0.0148], ["N", 0.1659, 0.1651, 0.0137], ["N", 0.3299, 0.5012, 0.0131], ["N", 0.4968, 0.8335, 0.0143], ["N", 0.499, 0.3348, 0.0148], ["N", 0.6622, 0.6652, 0.0139], ["N", 0.835, 0.0014, 0.015], ["N", 0.6652, 0.1698, 0.0141], ["N", 0.8342, 0.5021, 0.0147], ["N", 0.998, 0.8356, 0.0127], ["N", 0.0017, 0.3339, 0.0134], ["Ga", 0.1674, 0.6677, 0.0562], ["Ga", 0.3331, 0.0002, 0.0571], ["Ga", 0.1659, 0.166, 0.0563], ["Ga", 0.3327, 0.5002, 0.0561], ["Ga", 0.4991, 0.8328, 0.0568], ["Ga", 0.5, 0.3337, 0.0569], ["Ga", 0.6659, 0.6661, 0.0566], ["Ga", 0.8344, 0.0002, 0.0569], ["Ga", 0.6665, 0.1674, 0.0568], ["Ga", 0.8334, 0.5004, 0.0569], ["Ga", 0.9997, 0.8342, 0.0559], ["Ga", 0.0008, 0.3335, 0.0564], ["N", 0.0, 0.5, 0.0707], ["N", 0.1667, 0.8333, 0.0707], ["N", 0.0, 0.0, 0.0707], ["N", 0.1667, 0.3333, 0.0707], ["N", 0.3333, 0.6667, 0.0707], ["N", 0.3333, 0.1667, 0.0707], ["N", 0.5, 0.5, 0.0707], ["N", 0.6667, 0.8333, 0.0707], ["N", 0.5, 0.0, 0.0707], ["N", 0.6667, 0.3333, 0.0707], ["N", 0.8333, 0.6667, 0.0707], ["N", 0.8333, 0.1667, 0.0707], ["Ga", 0.0, 0.5, 0.1135], ["Ga", 0.1667, 0.8333, 0.1135], ["Ga", 0.0, 0.0, 0.1135], ["Ga", 0.1667, 0.3333, 0.1135], ["Ga", 0.3333, 0.6667, 0.1135], ["Ga", 0.3333, 0.1667, 0.1135], ["Ga", 0.5, 0.5, 0.1135], ["Ga", 0.6667, 0.8333, 0.1135], ["Ga", 0.5, 0.0, 0.1135], ["Ga", 0.6667, 0.3333, 0.1135], ["Ga", 0.8333, 0.6667, 0.1135], ["Ga", 0.8333, 0.1667, 0.1135], ["N", 0.1667, 0.6667, 0.1274], ["N", 0.3333, 1.0, 0.1274], ["N", 0.1667, 0.1667, 0.1274], ["N", 0.3333, 0.5, 0.1274], ["N", 0.5, 0.8333, 0.1274], ["N", 0.5, 0.3333, 0.1274], ["N", 0.6667, 0.6667, 0.1274], ["N", 0.8333, 1.0, 0.1274], ["N", 0.6667, 0.1667, 0.1274], ["N", 0.8333, 0.5, 0.1274], ["N", 0.0, 0.8333, 0.1274], ["N", 1.0, 0.3333, 0.1274], ["Ga", 0.1667, 0.6667, 0.1702], ["Ga", 0.3333, 1.0, 0.1702], ["Ga", 0.1667, 0.1667, 0.1702], ["Ga", 0.3333, 0.5, 0.1702], ["Ga", 0.5, 0.8333, 0.1702], ["Ga", 0.5, 0.3333, 0.1702], ["Ga", 0.6667, 0.6667, 0.1702], ["Ga", 0.8333, 1.0, 0.1702], ["Ga", 0.6667, 0.1667, 0.1702], ["Ga", 0.8333, 0.5, 0.1702], ["Ga", 0.0, 0.8333, 0.1702], ["Ga", 1.0, 0.3333, 0.1702], ["N", 0.0, 0.5, 0.1842], ["N", 0.1667, 0.8333, 0.1842], ["N", 0.0, 0.0, 0.1842], ["N", 0.1667, 0.3333, 0.1842], ["N", 0.3333, 0.6667, 0.1842], ["N", 0.3333, 0.1667, 0.1842], ["N", 0.5, 0.5, 0.1842], ["N", 0.6667, 0.8333, 0.1842], ["N", 0.5, 0.0, 0.1842], ["N", 0.6667, 0.3333, 0.1842], ["N", 0.8333, 0.6667, 0.1842], ["N", 0.8333, 0.1667, 0.1842], ["Ga", 0.0, 0.5, 0.2269], ["Ga", 0.1667, 0.8333, 0.2269], ["Ga", 0.0, 0.0, 0.2269], ["Ga", 0.1667, 0.3333, 0.2269], ["Ga", 0.3333, 0.6667, 0.2269], ["Ga", 0.3333, 0.1667, 0.2269], ["Ga", 0.5, 0.5, 0.2269], ["Ga", 0.6667, 0.8333, 0.2269], ["Ga", 0.5, 0.0, 0.2269], ["Ga", 0.6667, 0.3333, 0.2269], ["Ga", 0.8333, 0.6667, 0.2269], ["Ga", 0.8333, 0.1667, 0.2269], ["N", 0.1667, 0.6667, 0.2409], ["N", 0.3333, 1.0, 0.2409], ["N", 0.1667, 0.1667, 0.2409], ["N", 0.3333, 0.5, 0.2409], ["N", 0.5, 0.8333, 0.2409], ["N", 0.5, 0.3333, 0.2409], ["N", 0.6667, 0.6667, 0.2409], ["N", 0.8333, 1.0, 0.2409], ["N", 0.6667, 0.1667, 0.2409], ["N", 0.8333, 0.5, 0.2409], ["N", 0.0, 0.8333, 0.2409], ["N", 1.0, 0.3333, 0.2409], ["H", 0.3333, 1.0, 0.2632], ["H", 0.1667, 0.1667, 0.2632], ["H", 0.3333, 0.5, 0.2632], ["H", 0.5, 0.8333, 0.2632], ["H", 0.6667, 0.6667, 0.2632], ["H", 0.6667, 0.1667, 0.2632], ["H", 0.8333, 0.5, 0.2632], ["H", 0.0, 0.8333, 0.2632], ["H", 1.0, 0.3333, 0.2632], ["O", 0.5393, 0.2206, 0.8612], ["O", 0.9825, 0.0142, 0.957], ["O", 0.4662, 0.7051, 0.6863], ["O", 0.1675, 0.4979, 0.6949], ["Zn", 0.8018, 0.6556, 0.8521], ["O", 0.0613, 0.0402, 0.8596], ["Ti", 0.0771, 0.6753, 0.781], ["Ti", 0.7612, 0.8664, 0.7265], ["O", 0.2773, 0.0681, 0.9073], ["O", 0.0139, 0.6561, 0.6993], ["O", 0.1817, 0.2424, 0.9068], ["O", 0.9869, 0.5062, 0.6528], ["O", 0.9823, 0.3108, 0.9188], ["O", 0.539, 0.9801, 0.8583], ["Ti", 0.5812, 0.8788, 0.828], ["O", 0.6319, 0.0939, 0.9118], ["Ti", 0.0168, 0.3064, 0.6788], ["Ti", 0.8307, 0.39, 0.7355], ["O", 0.6535, 0.9323, 0.7122], ["O", 0.94, 0.5026, 0.7635], ["O", 0.1432, 0.2915, 0.8026], ["O", 0.503, 0.0547, 0.7073], ["O", 0.6997, 0.2243, 0.7554], ["Ti", 0.0635, 0.1525, 0.7747], ["Zn", 0.8187, 0.8397, 0.9418], ["O", 0.893, 0.3572, 0.7013], ["O", 0.7284, 0.0105, 0.8068], ["Ti", 0.0898, 0.4126, 0.8148], ["Ti", 0.8905, 0.8312, 0.7776], ["Zn", 0.1282, 0.7579, 0.8893], ["O", 0.6129, 0.1778, 0.8125], ["O", 0.4973, 0.5274, 0.6529], ["O", 0.9114, 0.9792, 0.7519], ["Ti", 0.492, 0.8834, 0.6898], ["O", 0.1872, 0.3576, 0.654], ["O", 0.8084, 0.6654, 0.9604], ["Ti", 0.6538, 0.6756, 0.6702], ["O", 0.8315, 0.0281, 0.9128], ["O", 0.4972, 0.9221, 0.7612], ["Ti", 0.3758, 0.7463, 0.7805], ["Zn", 0.2431, 0.4068, 0.8783], ["O", 0.4947, 0.0021, 0.9604], ["O", 0.74, 0.458, 0.8513], ["O", 0.5986, 0.5774, 0.8624], ["O", 0.3327, 0.6724, 0.9579], ["O", 0.7513, 0.4691, 0.7133], ["O", 0.6692, 0.3766, 0.9614], ["Ti", 0.3249, 0.5148, 0.6798], ["O", 0.3118, 0.8557, 0.91], ["O", 0.0018, 0.5074, 0.9614], ["O", 0.669, 0.8591, 0.9623], ["O", 0.4648, 0.2638, 0.7041], ["Ti", 0.3311, 0.9902, 0.9374], ["O", 0.2245, 0.7753, 0.7567], ["Ti", 0.233, 0.1258, 0.8737], ["O", 0.9288, 0.2129, 0.7686], ["Ti", 0.5394, 0.3895, 0.871], ["Ti", 0.1352, 0.8037, 0.7225], ["O", 0.3524, 0.3142, 0.8614], ["O", 0.0488, 0.0011, 0.797], ["O", 0.5143, 0.9884, 0.6557], ["Ti", 0.3466, 0.705, 0.9202], ["O", 0.8291, 0.4994, 0.913], ["O", 0.7907, 0.6205, 0.6556], ["O", 0.3836, 0.579, 0.8974], ["Ti", 0.5153, 0.078, 0.747], ["O", 0.1861, 0.5922, 0.7958], ["O", 0.4079, 0.647, 0.7535], ["O", 0.0538, 0.0154, 0.6513], ["O", 0.7995, 0.2073, 0.8665], ["O", 0.54, 0.8272, 0.9128], ["O", 0.6773, 0.3305, 0.6571], ["O", 0.1918, 0.8794, 0.9601], ["O", 0.1752, 0.2976, 0.9589], ["O", 0.1986, 0.2121, 0.7481], ["O", 0.3775, 0.1507, 0.651], ["O", 0.3983, 0.1368, 0.7579], ["Ti", 0.781, 0.1799, 0.7897], ["O", 0.6681, 0.8535, 0.8622], ["Ti", 0.449, 0.0466, 0.835], ["O", 0.4132, 0.8973, 0.8127], ["O", 0.6528, 0.671, 0.7105], ["Ti", 0.3406, 0.3116, 0.9396], ["Ti", 0.7068, 0.0402, 0.8842], ["O", 0.4635, 0.463, 0.9598], ["Ti", 0.5081, 0.1806, 0.6761], ["O", 0.2861, 0.6367, 0.649], ["Ti", 0.0523, 0.8984, 0.8334], ["Ti", 0.1622, 0.6686, 0.6712], ["Ti", 0.7256, 0.2922, 0.844], ["Ti", 0.9765, 0.4721, 0.9242], ["O", 0.8886, 0.2031, 0.6522], ["O", 0.0994, 0.7794, 0.8121], ["O", 0.6938, 0.8273, 0.6504], ["Ti", 0.8365, 0.4939, 0.6779], ["O", 0.9902, 0.7665, 0.7566], ["O", 0.8843, 0.331, 0.8155], ["O", 0.0338, 0.1772, 0.6992], ["O", 0.5179, 0.3865, 0.9107], ["O", 0.9984, 0.7726, 0.8663], ["O", 0.3876, 0.4532, 0.7129], ["O", 0.8719, 0.8747, 0.6959], ["Ti", 0.5826, 0.7021, 0.89], ["Ti", 0.0106, 0.1727, 0.9305], ["O", 0.2874, 0.7996, 0.7002], ["O", 0.1572, 0.9659, 0.7099], ["Ti", 0.0435, 0.02, 0.6892], ["O", 0.1596, 0.799, 0.6498], ["O", 0.501, 0.4289, 0.76], ["Ti", 0.6987, 0.5081, 0.9359], ["O", 0.7087, 0.7418, 0.7607], ["O", 0.7021, 0.6896, 0.914], ["O", 0.8133, 0.1499, 0.9616], ["O", 0.4875, 0.7204, 0.8079], ["O", 0.1387, 0.6021, 0.9063], ["Ti", 0.6611, 0.0086, 0.9438], ["O", 0.3494, 0.1733, 0.9599], ["Ti", 0.3818, 0.2771, 0.7385], ["O", 0.8612, 0.7793, 0.8178], ["O", 0.14, 0.4418, 0.8507], ["O", 0.2692, 0.0189, 0.8447], ["Ti", 0.5162, 0.5785, 0.7407]]}, "definitions": "The barrier for holes is the channel's valence edge less the insulator's, and that for electrons is the insulator's conduction edge less the channel's. By our own rule, the glass's valence edge passes over one filled level for every 20 anions, which in oxides usually puts it 0.2 to 0.7 eV under the highest, and with nitrogen can put it further. Its conduction edge passes over up to as many empty levels that are spread over fewer than ten atoms.", "run_times": ["r²SCAN and HSE06 on the channel's crystal (4 atoms): 11 s on 16 vCPUs (Intel Xeon).", "melt, quench and vibrations of the glass with PET-MAD, 6 runs (107 atoms): 1,972 to 2,102 s each on 4 vCPUs (AMD EPYC).", "r²SCAN relaxation of the glass in the DFT code, 6 runs (107 atoms): 187 to 1,146 s each on 16 vCPUs (AMD EPYC, Intel Xeon).", "levels of the glass in the DFT code, once with HSE06 and twice with dielectric-dependent PBE0, 6 runs (107 atoms): 438 to 674 s each on 16 vCPUs (AMD EPYC, Intel Xeon).", "melt and quench of the insulator on the channel with PET-MAD, 10 runs (290 atoms): 665 to 1,755 s each on 16 vCPUs (AMD EPYC, Intel Xeon).", "r²SCAN relaxation of the stack in the DFT code, 10 runs (380 atoms): 448 to 1,219 s each on 16 vCPUs (AMD EPYC, Intel Xeon)."]}